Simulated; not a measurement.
{"formula": "NdPtIn", "space_group": "P-62m", "property": "Bader charges", "method": {"name": "r²SCAN, with Bader's analysis of the density", "program": "our DFT code", "known_error": "In our tests on ten compounds of lanthanides with 4f in the core, our DFT code's charge on the lanthanide was 0.03 to 0.08 e higher than VASP's, and no other element's differed by more."}, "notes": ["Sites are numbered by element in the order of the structure's list, and are given only where an element's atoms differ by 0.05 e or more.", "A Bader charge is not an oxidation state: in a salt it's usually smaller, and in an alloy it also counts how the atoms share the space.", "Our own script averages the atoms' charges, and gives any maximum of the density on a bond between two like atoms of a non-metal or metalloid to those atoms.", "Electrons between the atoms, as in an electride, count as an atom's unless the density has a maximum there.", "The values leave out spin–orbit coupling.", "The remaining notes are on the crystal's structure and ground state.", "Nd is calculated as trivalent, with its 4f electrons held in the core, so their moment and levels are left out. Its PAW file is pslibrary's, regenerated with an added f projector that was set by agreement with VASP.", "The ground state's values with spin–orbit coupling are our DFT code's without it, plus the changes that VASP finds in r²SCAN, since our DFT code can't add it with our PAW files that hold 4f electrons in the core."], "caution": "The crystal's structure or ground state is in some doubt; see the notes after the results.", "structure": {"cell": {"a": 7.695, "c": 4.044}, "sites": [["Nd", "3f", 0.4113, 0, 0], ["Pt", "1a", 0, 0, 0], ["Pt", "2d", "1/3", "2/3", 0.5], ["In", "3g", 0.7483, 0, 0.5]], "relaxed_in": "r²SCAN", "starting_structure": "a calculated one from the Materials Project"}, "values": {"mean_charges_e": {"Nd": 1.55, "Pt": -1.66, "In": 0.11}, "charges_of_unlike_sites_e": {"Pt1": -1.56, "Pt2": -1.71}, "mean_basin_volumes_Å3": {"Nd": 19.8, "Pt": 27.6, "In": 21.8}}, "ground_state": {"method": "r²SCAN", "program": "our DFT code", "energy_above_hull_meV_per_atom": 0, "magnetic_order_without_4f_moments": "none"}, "notes_on_the_results": {"notes": ["The remaining notes are on the crystal's structure and ground state.", "Learned potentials relaxed some other structures of this formula and put them higher, and DFT didn't calculate them, so one may still be lower."]}, "run_times": {"this_property": ["Our DFT code, r²SCAN single point with Bader charges (9 atoms, 588 k-points): 46 s on 4 vCPUs (AMD EPYC)."]}}